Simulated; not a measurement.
{"formula": "KHSeO3", "space_group": "P-1", "property": "Seebeck coefficient against doping and temperature", "of": {"carriers": "electrons"}, "method": {"name": "Boltzmann equation at a constant relaxation time, on r²SCAN's bands with spin–orbit coupling", "program": "The DFT code and BoltzTraP2 26.3.1", "known_error": "In our only tests with gaps over 1 eV in r²SCAN, on three oxides and TiCoSb, whose gaps reach 2.2 eV, it fell short of all 14 measured coefficients, typically by a third."}, "notes": ["BoltzTraP2 interpolated the bands from 321 k-points that symmetry leaves distinct, and misses further points near the edges by about 1 meV.", "Each mass is that of one parabolic band with as many electrons and the same conductivity or Seebeck coefficient.", "The values without an axis are for grains of all orientations side by side. In so low a symmetry the axes are the conductivity's principal ones, which are found anew at each doping and temperature.", "While one sign of carrier conducts, the coefficient depends on how the relaxation time changes with energy, and not on its length. The second set of values has scattering in proportion to the density of states, which in doped crystals missed measurements by more, nearly always falling short, and sometimes had the wrong sign.", "Doping only moves the Fermi level in the static crystal's bands, which is crude at 10²¹ per cm³. Phonon drag and polarons are left out, and whether the crystal can be so doped or so heated isn't calculated.", "The remaining notes are on the crystal's structure and ground state.", "The gap in r²SCAN is typically 20 to 30% too narrow, by our tests."], "caution": "Some of these results are doubtful; see the notes after them.", "structure": {"cell": {"a": 5.001, "b": 5.723, "c": 6.697, "alpha": 109.57, "beta": 107.19, "gamma": 91.27}, "sites": [["K", "2i", 0.1401, 0.3606, 0.2755], ["H", "2i", 0.2391, 0.8992, 0.4524], ["Se", "2i", 0.4439, 0.1764, 0.8251], ["O", "2i", 0.2226, 0.8471, 0.1795], ["O", "2i", 0.2625, 0.8876, 0.602], ["O", "2i", 0.3449, 0.3955, 0.7177]], "relaxed_in": "r²SCAN", "starting_structure": "a calculated one from the Materials Project"}, "values": {"net_doping_per_cm3": [1e+18, 1e+19, 1e+20, 1e+21], "seebeck_coefficient_microvolt_per_K": {"300 K": [-620, -423, -230, -76], "600 K": [-708, -510, -314, -135], "900 K": [-757, -559, -361, -172]}, "seebeck_coefficient_with_scattering_by_density_of_states_microvolt_per_K": {"300 K": [-569, -372, -184, -40], "600 K": [-656, -458, -262, -85], "900 K": [-704, -506, -309, -122]}, "seebeck_coefficient_by_axis_microvolt_per_K": {"best conducting": {"300 K": [-625, -427, -234, -77], "600 K": [-711, -513, -316, -135], "900 K": [-756, -558, -360, -170]}, "second": {"300 K": [-615, -417, -225, -76], "600 K": [-707, -509, -313, -137], "900 K": [-759, -561, -364, -176]}, "third": {"300 K": [-619, -421, -228, -68], "600 K": [-701, -503, -306, -126], "900 K": [-753, -555, -358, -171]}}, "conductivity_over_relaxation_time_1e18_per_ohm_m_s": {"300 K": [0.017, 0.17, 1.7, 15], "600 K": [0.015, 0.15, 1.5, 13], "900 K": [0.013, 0.13, 1.3, 12]}, "conductivity_over_relaxation_time_by_axis_1e18_per_ohm_m_s": {"best conducting": {"300 K": [0.026, 0.26, 2.6, 23], "600 K": [0.023, 0.23, 2.3, 21], "900 K": [0.02, 0.2, 2.0, 18]}, "second": {"300 K": [0.02, 0.2, 1.9, 16], "600 K": [0.017, 0.17, 1.6, 14], "900 K": [0.014, 0.14, 1.4, 13]}, "third": {"300 K": [0.0065, 0.065, 0.64, 5.2], "600 K": [0.0054, 0.054, 0.53, 4.5], "900 K": [0.0045, 0.045, 0.45, 4.0]}}, "fermi_level_above_the_conduction_band_bottom_eV": {"300 K": [-0.12, -0.06, 0.0, 0.12], "600 K": [-0.3, -0.19, -0.06, 0.1], "900 K": [-0.51, -0.33, -0.15, 0.06]}, "conductivity_mass_in_electron_masses": {"300 K": [1.6, 1.6, 1.7, 1.9], "600 K": [1.9, 1.9, 1.9, 2.1], "900 K": [2.2, 2.2, 2.2, 2.4]}, "seebeck_mass_in_electron_masses": {"300 K": [2.7, 2.7, 2.7, 2.6], "600 K": [2.6, 2.6, 2.6, 2.6], "900 K": [2.6, 2.6, 2.6, 2.5]}, "highest_power_factor_over_relaxation_time_1e10_W_per_m_K2_s": {"300 K": 10, "600 K": 24, "900 K": 34}, "doping_at_that_power_factor_per_cm3": {"300 K": 3e+20, "600 K": 7e+20, "900 K": 1e+21}, "seebeck_coefficient_at_that_power_factor_microvolt_per_K": {"300 K": -148, "600 K": -156, "900 K": -172}, "gap_of_these_bands_eV": 4.79}, "ground_state": {"method": "r²SCAN", "program": "dft", "energy_above_hull_meV_per_atom": 0, "magnetic_order": "none"}, "notes_on_the_results": {"notes": ["The bands have a gap of 4.79 eV, against a gap of 4.79 eV without spin–orbit coupling.", "Within 0.3 eV of their bottom, the conduction bands have minima at a point near k = (0.42, 0.15, −0.03) (2 valleys) and at the zone-boundary point k = (0.5, 0, 0) (one valley, 0.17 eV higher). Here k is in the reciprocal axes of the conventional cell. Valleys with a barrier of under 15 meV between them count as one.", "The highest power factor is sought among the dopings of 10¹⁷ to 10²¹ per cm³ that give the coefficient the carriers' own sign, and leave the Fermi level within 0.5 eV of the gap. At 900 K it is still rising at one of those limits."]}, "run_times": {"this_property": ["r²SCAN+SOC single point with band energies, 2 runs (12 atoms, 60 k-points): 21 s (bands at 239 k-points) and 31 s (bands at 122 k-points) on 16 vCPUs.", "BoltzTraP2, band interpolation and Boltzmann transport (12 atoms, 10 bands, 321 irreducible k-points): 5 s on 4 vCPUs (AMD EPYC).", "BoltzTraP2, band interpolation and search for valleys (12 atoms, 10 bands, 321 irreducible k-points): 3 s on 4 vCPUs (AMD EPYC).", "Together these used 14 vCPU-minutes."]}}